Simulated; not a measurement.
{"conductor": "Rh (fcc)", "boundary": "Σ5 (740)/(810)[001] asymmetric tilt boundary", "disorientation_deg": 36.9, "series": ["The resistance of grain boundaries in Rh (fcc): the misorientation of the (310) twin, on other planes through [001]", "The resistance of the Σ5 (740)/(810)[001] asymmetric tilt boundary in cubic conductors"], "method": "Landauer transmission at zero bias between two semi-infinite perfect crystals, from plane-wave PAW DFT in our DFT code, in r²SCAN, PBEsol and LAK (the meta-GGA of Lebeda, Aschebrock and Kümmel), all on one structure. The junction's potential comes from a slab of 208 atoms, with about 15 Å or more of each crystal, k-points that span 38 Å or more, a Gaussian smearing of 0.1 eV and no search for lower electronic states. Each crystal's potential comes from a bulk run of its own. The plane waves fade out smoothly around 450 eV in r²SCAN, 360 eV in PBEsol and 570 eV in LAK. The conductance per area, G, is averaged over the electrons' energies at 300 K, with the atoms at rest, and is summed over 294 inequivalent k-points in r²SCAN, which the program refined. With G₁ and G₂ the perfect crystals' ballistic conductances, the specific resistance is 1/G − (1/G₁ + 1/G₂)/2, a formula that takes the arriving electrons' directions to be randomised. 1 fΩ m² is 10⁻¹⁵ Ω m². In r²SCAN, PBEsol and LAK we left out the program's second self-consistent run, at 300 K and on refined k-points.", "structure_found_by": "The clean boundary is flat, ordered and at 0 K. 2,266 trials on interatomic potentials, ranked by the learned potential PET-MAD, proposed its forms. r²SCAN relaxed the best in a periodic bicrystal, whose boundaries are about 13 Å apart, and this is the lowest that ended soundly, or the simplest that ties with it. It was then set between two perfect crystals at r²SCAN's lattice, which were held at the offset of that bicrystal's grains, and r²SCAN relaxed the 19 Å between them again, in a slab with about 7 Å or more of each.", "tests": "On 15 ordered grain boundaries in 11 conductors, 25 Å of each crystal in the slab changed the resistance by at most 0.5%. Relaxing a region about 10 Å thicker around each of those boundaries changed its resistance by at most 2%. As a second code, SIESTA with TBtrans repeated 200 of our smaller ordered boundaries in PBEsol, on the same structures and by the same formula. Of those, 95 had a guest, and 183 were drawn at random. It gave no result on 2 more. Our DFT code's whole resistance differed from SIESTA's by a median 1.3%, and by at most 20%.", "lab_check": "This method missed its lab check. As a share of what measured polycrystals show for each boundary crossed, which is itself uncertain by up to twofold, the median resistance of clean coincidence boundaries was about 90% in Al, 20% in Cu and 20% in Ni. Against less certain measurements it was about 50% in Au and 80% in Mo. Aluminium's coherent twin resisted 9 times as much as in its one measurement, in each of two programs. Earlier studies by this method missed too, as real boundaries in bulk metals resisted more than the calculated ones.", "doubts": ["Some of these results are doubtful; see the notes after them."], "results": {"r²SCAN": {"specific_resistance_fOhm_m2": 0.452, "conductance_per_fOhm_m2": 1.142, "perfect_crystal's_ballistic_conductance_per_fOhm_m2": {"lower grain": 2.35, "upper grain": 2.37}, "percent_of_channels_reflected": {"lower grain": 51.4, "upper grain": 51.9}, "percent_that_must_reflect_for_want_of_a_channel_at_the_same_wavevector_of_this_cell": {"lower grain": 3.0, "upper grain": 4.0}, "program's_estimate_of_the_k_sum's_error_in_the_conductance_percent": 0.6}, "PBEsol": {"specific_resistance_fOhm_m2": 0.466, "conductance_per_fOhm_m2": 1.12, "perfect_crystal's_ballistic_conductance_per_fOhm_m2": {"lower grain": 2.34, "upper grain": 2.36}, "percent_of_channels_reflected": {"lower grain": 52.0, "upper grain": 52.5}, "percent_that_must_reflect_for_want_of_a_channel_at_the_same_wavevector_of_this_cell": {"lower grain": 3.0, "upper grain": 4.0}, "program's_estimate_of_the_k_sum's_error_in_the_conductance_percent": 0.6}, "LAK": {"specific_resistance_fOhm_m2": 0.434, "conductance_per_fOhm_m2": 1.172, "perfect_crystal's_ballistic_conductance_per_fOhm_m2": {"lower grain": 2.37, "upper grain": 2.4}, "percent_of_channels_reflected": {"lower grain": 50.6, "upper grain": 51.1}, "percent_that_must_reflect_for_want_of_a_channel_at_the_same_wavevector_of_this_cell": {"lower grain": 3.0, "upper grain": 4.0}, "program's_estimate_of_the_k_sum's_error_in_the_conductance_percent": 0.7}}, "range_across_methods_as_percent_of_their_mean": 7.3, "resistivity_that_one_such_boundary_across_a_line_every_10_nm_would_add_uOhm_cm": {"r²SCAN": 4.52, "PBEsol": 4.66, "LAK": 4.34}, "copper_calculated_likewise": {"boundary": "Σ5 (740)/(810)[001] asymmetric tilt boundary", "specific_resistance_fOhm_m2": {"r²SCAN": 0.196, "PBEsol": 0.195, "LAK": 0.2}, "this_boundary's_over_that": {"r²SCAN": 2.3, "PBEsol": 2.4, "LAK": 2.2}}, "the_boundary": {"about": "In r²SCAN, for the clean boundary in the periodic bicrystal. A bond joins atoms within 3.24 Å. An atom is disturbed if its neighbours lie, as a root mean square, over a tenth of the shortest bond from their places in either grain.", "lattice_constants_A": [3.801, 3.801, 3.801], "energy_J_m2": 1.558, "excess_volume_A3_per_A2": 0.35, "repeat's_area_A2": 58.2, "the_boundary's_plane_is": "no mirror or glide plane", "disturbed_atoms_per_nm2": 32.6, "net_bonds_missing_per_nm2": 27.5, "shortest_distances_A": {"bicrystal": {"Rh–Rh": 2.38}, "bulk": {"Rh–Rh": 2.69}}}, "its_electrons": {"method": "r²SCAN", "percent_reflected_at_0.15_eV_below_the_Fermi_level_at_it_and_0.15_eV_above": [52, 52, 51], "least_and_most_Bader_charge_e": {"between_the_crystals": {"Rh": [-0.05, 0.03]}, "in_the_lower_crystal": {"Rh": 0.0}}}, "structure": {"repeat_in_the_plane_A": [[3.8006, 0.0, 0.0], [1.9003, 15.3208, 0.0]], "lower_crystal": {"fills_the_heights_below_A": 3.371, "vectors_A": [[-3.8006, 0.0, 0.0], [1.9003, -15.3208, 0.0], [1.9003, -4.2427, 0.2357]], "atoms_A": [["Rh", 3.801, 9.782, 6.317]]}, "atoms_between_A": [["Rh", 1.9, 14.735, 3.484], ["Rh", 3.801, 10.493, 3.721], ["Rh", 1.9, 6.252, 3.954], ["Rh", 3.801, 2.003, 4.199], ["Rh", 3.801, 13.082, 4.432], ["Rh", 1.9, 8.841, 4.663], ["Rh", 3.801, 4.595, 4.91], ["Rh", 1.9, 0.352, 5.135], ["Rh", 1.9, 11.428, 5.378], ["Rh", 3.801, 7.191, 5.615], ["Rh", 1.9, 2.949, 5.828], ["Rh", 1.9, 14.022, 6.074], ["Rh", 3.801, 9.783, 6.318], ["Rh", 1.9, 5.544, 6.551], ["Rh", 3.801, 1.291, 6.782], ["Rh", 3.801, 12.381, 7.01], ["Rh", 1.9, 8.138, 7.251], ["Rh", 3.801, 3.886, 7.486], ["Rh", 3.801, 14.966, 7.744], ["Rh", 1.9, 10.719, 7.971], ["Rh", 3.801, 6.494, 8.21], ["Rh", 1.9, 2.248, 8.412], ["Rh", 1.9, 13.31, 8.665], ["Rh", 3.801, 9.09, 8.937], ["Rh", 1.9, 4.834, 9.141], ["Rh", 3.801, 0.589, 9.372], ["Rh", 3.801, 11.674, 9.586], ["Rh", 1.9, 7.449, 9.825], ["Rh", 3.801, 3.169, 10.092], ["Rh", 3.801, 14.246, 10.343], ["Rh", 1.9, 10.03, 10.607], ["Rh", 3.801, 5.733, 10.797], ["Rh", 1.9, 1.507, 10.946], ["Rh", 1.9, 12.603, 11.28], ["Rh", 3.801, 8.414, 11.642], ["Rh", 1.9, 4.019, 11.66], ["Rh", 1.9, 15.233, 12.035], ["Rh", 3.801, 10.955, 12.14], ["Rh", 1.9, 6.833, 12.265], ["Rh", 3.801, 13.477, 12.826], ["Rh", 1.9, 1.229, 13.401], ["Rh", 3.801, 3.161, 13.431], ["Rh", 1.9, 4.987, 13.93], ["Rh", 1.9, 8.865, 13.961], ["Rh", 3.801, 6.91, 13.986], ["Rh", 3.801, 10.729, 14.509], ["Rh", 1.9, 12.676, 14.557], ["Rh", 3.801, 14.531, 15.033], ["Rh", 3.801, 1.052, 15.164], ["Rh", 1.9, 2.893, 15.416], ["Rh", 3.801, 4.812, 15.677], ["Rh", 1.9, 6.755, 15.857], ["Rh", 3.801, 8.618, 16.017], ["Rh", 1.9, 10.506, 16.262], ["Rh", 3.801, 12.375, 16.532], ["Rh", 1.9, 14.265, 16.817], ["Rh", 1.9, 0.83, 17.099], ["Rh", 3.801, 2.706, 17.307], ["Rh", 1.9, 4.612, 17.512], ["Rh", 3.801, 6.497, 17.742], ["Rh", 1.9, 8.391, 17.947], ["Rh", 3.801, 10.248, 18.178], ["Rh", 1.9, 12.13, 18.442], ["Rh", 3.801, 14.009, 18.683], ["Rh", 3.801, 0.58, 18.948], ["Rh", 1.9, 2.489, 19.181], ["Rh", 3.801, 4.36, 19.408], ["Rh", 1.9, 6.257, 19.625], ["Rh", 3.801, 8.138, 19.846], ["Rh", 1.9, 10.015, 20.091], ["Rh", 3.801, 11.894, 20.322], ["Rh", 1.9, 13.777, 20.575], ["Rh", 1.9, 0.349, 20.814], ["Rh", 3.801, 2.24, 21.051], ["Rh", 1.9, 4.136, 21.292], ["Rh", 3.801, 6.021, 21.51], ["Rh", 1.9, 7.901, 21.744], ["Rh", 3.801, 9.787, 21.977], ["Rh", 1.9, 11.667, 22.213], ["Rh", 3.801, 13.553, 22.453]], "upper_crystal": {"fills_the_heights_above_A": 22.574, "vectors_A": [[3.8006, 0.0, 0.0], [1.9003, 15.3208, 0.0], [1.9003, 1.8856, 0.2357]], "atoms_A": [["Rh", 0.0, 4.366, 19.392]]}}, "notes_on_the_results": {"doubts": ["In the transmission's longer slab r²SCAN leaves a force of 0.11 eV/Å on a relaxed atom."]}, "run_times": ["r²SCAN relaxation between two leads, in our DFT code (140 atoms): 20 s on one H100.", "r²SCAN transmission in our DFT code (208 atoms): 369 s on one H100.", "PBEsol transmission in our DFT code (208 atoms): 370 s on one H100.", "LAK transmission in our DFT code (208 atoms): 393 s on one H100."]}